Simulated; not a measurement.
{"formula": "Ca2BiScO6", "space_group": "P2_1/c", "property": "electric field gradients and quadrupole couplings", "method": {"name": "r²SCAN", "program": "dft", "known_error": "In our tests on 74 crystals, 83 quadrupole couplings of various elements lay typically 10% from the measured ones, and within 25% four times in five, though small ones can be far off."}, "notes": ["The gradients are for atoms at rest. Vzz is the tensor's principal value of largest size. A coupling is the size of eQVzz/h, for the isotope's tabulated quadrupole moment Q (Stone, IAEA, INDC(NDS)-0833, 2021, and for Bi arXiv:2503.19488). A site's number counts its element's sites in the structure's order. The gradients are calculated with harder PAW data than usual, which can change the gradients at elements other than Bi by about a tenth.", "Spin–orbit coupling is left out, which can move the gradients at and beside Bi. In our tests it moved some heavy elements' by next to nothing, and Bi's in Bi₂Se₃ by over half.", "The remaining notes are on the crystal's structure and ground state.", "The gap in r²SCAN is typically 20 to 30% too narrow, by our tests."], "caution": "Some of these results are doubtful; see the notes after them.", "values": {"sites": {"Ca": {"Vzz_1e21_V_per_m2": -2.7, "asymmetry": 0.41, "isotope": "43Ca", "quadrupole_coupling_size_MHz": 2.67, "highest_NQR_line_MHz": 0.562}, "Bi": {"Vzz_1e21_V_per_m2": 5.01, "asymmetry": 0.88, "Vzz_axis": "at 62° to its shortest bond (to O)", "isotope": "209Bi", "quadrupole_coupling_size_MHz": 51.2, "highest_NQR_line_MHz": 7.96}, "Sc": {"Vzz_1e21_V_per_m2": 0.83, "asymmetry": 0.68, "isotope": "45Sc", "quadrupole_coupling_size_MHz": 4.42, "highest_NQR_line_MHz": 0.901}, "O1": {"Vzz_1e21_V_per_m2": 9.14, "asymmetry": 0.05, "isotope": "17O", "quadrupole_coupling_size_MHz": 5.66, "highest_NQR_line_MHz": 1.7}, "O2": {"Vzz_1e21_V_per_m2": 8.89, "asymmetry": 0.19, "isotope": "17O", "quadrupole_coupling_size_MHz": 5.5, "highest_NQR_line_MHz": 1.64}, "O3": {"Vzz_1e21_V_per_m2": 8.85, "asymmetry": 0.18, "isotope": "17O", "quadrupole_coupling_size_MHz": 5.48, "highest_NQR_line_MHz": 1.63}}}, "structure": {"cell": {"a": 5.57, "b": 5.769, "c": 9.739, "beta": 124.76}, "sites": [["Ca", "4e", 0.2655, 0.0553, 0.7502], ["Bi", "2a", 0, 0, 0], ["Sc", "2d", 0.5, 0, 0.5], ["O", "4e", 0.1396, 0.0437, 0.2495], ["O", "4e", 0.2542, 0.7001, 0.0583], ["O", "4e", 0.3605, 0.2, 0.0573]], "relaxed_in": "r²SCAN", "starting_structure": "a calculated one from the Alexandria database"}, "ground_state": {"method": "r²SCAN", "program": "dft", "energy_above_hull_meV_per_atom": 0, "magnetic_order": "none"}, "notes_on_the_results": {"notes": ["By Löwdin's projections, Bi's p orbital along the axis of Vzz holds 0.57 electrons, and the two across it 0.58 each on average. These counts move charge from anions to cations, so they compare only between sites with like neighbours, and to about 0.03 electron. In our tests an imbalance of under 0.2 electron followed the gradient poorly.", "Where the asymmetry is near 1, Vzz's sign and axis say little."]}, "run_times": {"this_property": ["r²SCAN single point with electric field gradients (20 atoms, 150 k-points, 800 eV cutoff): 14 s on 16 vCPUs (AMD EPYC).", "r²SCAN single point (20 atoms, 150 k-points): 10 s on 16 vCPUs (AMD EPYC).", "Together these used 6.4 vCPU-minutes."]}}